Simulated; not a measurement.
{"series": "Ti(CH3)2(Cp)* → Ti(CH3)2* + (Cp)* (Cp is cyclopentadienyl, C5H5), on the clean faces of conductors", "what_changes": "the face", "about": "These values are gathered from the members' own records, and the series may have further members that aren't given here. A pair of members is compared in the methods that have both. The methods disagree on it if two put it in opposite orders, each by more than any stated margin, and it's otherwise too close to tell if one is within that margin. Signs are counted likewise. A percentage is null where the mean size is within the margin. Agreement between methods doesn't show that they're right.", "quantities": [{"quantity": "the reaction's energy, in eV", "methods_and_checks": ["Plane-wave PAW DFT. rev-vdW-DF2 made the structures and vibrations, from starts that learned potentials proposed, and r²SCAN+rVV10, optB88-vdW and RPBE are single points on those structures. optB88-vdW is close kin to rev-vdW-DF2, so their agreement shows little, and RPBE has no dispersion, so it binds large fragments too weakly. A star marks what is adsorbed. Each fragment is alone in its cell on a clean face, where a film that grows is crowded and rough. Energies are electronic, with no zero-point energy unless they say so. Against 9 binding energies of H, O and small molecules on Ru, Rh and Ir, derived from measurements, the mean absolute error was 0.33 eV (29% of the mean size) in rev-vdW-DF2, 0.49 (43%) in r²SCAN+rVV10, 0.33 (29%) in optB88-vdW and 0.29 (25%) in RPBE. In rev-vdW-DF2, all of them were too strong. RPBE's error is mostly that of NH₃ and two alkanes, which it binds too weakly or not at all. In rev-vdW-DF2, 7 differences between them of over 0.2 eV (0.61 on average) were 25% off, and 100% had the right sign. So rev-vdW-DF2 missed our pass mark (0.2 eV and 25%, with differences under 50% off and 85% right in sign). Trends between faces are barely tested. No measured case had a halogen, a precursor or a large ligand, or was on Mo or a compound. In all 26 whole reactions that were checked against tabulated enthalpies (of metal halides, carbonyls and RuO₄), all four methods put the way from the gaseous precursor to the film too far uphill, by a mean 1.6 to 1.9 eV a molecule (47% to 57% of the mean size). Their spread doesn't show this error, and how it's shared among the steps is unknown."], "members": [{"member": "Al₃Ti(110)", "note": "Ti(CH3)2(Cp)* has a moment in r²SCAN+rVV10 that differs from rev-vdW-DF2's by over 2 μB, so that energy may include the slab's own magnetism.", "rev-vdW-DF2": 0.53, "r²SCAN+rVV10": 0.73, "optB88-vdW": 0.53, "RPBE": 0.47}, {"member": "C49-TiSi₂(021)", "note": "Ti(CH3)2* is 0.12 eV higher in rev-vdW-DF2 in the lowest pose found with no bond past the usual limit.", "rev-vdW-DF2": 0.39, "r²SCAN+rVV10": 0.44, "optB88-vdW": 0.49, "RPBE": 0.53}, {"member": "C54-TiSi₂(111)", "note": "(Cp)* moves an atom of the slab by 1.39 Å, so it doesn't simply lie on the face as that was cut.", "rev-vdW-DF2": 0.45, "r²SCAN+rVV10": 0.51, "optB88-vdW": 0.35, "RPBE": 0.41}, {"member": "C54-TiSi₂(131)", "rev-vdW-DF2": -0.48, "r²SCAN+rVV10": -0.4, "optB88-vdW": -0.49, "RPBE": -0.53}, {"member": "TiN(100)", "rev-vdW-DF2": 1.19, "r²SCAN+rVV10": 1.16, "optB88-vdW": 1.12, "RPBE": 1.31}, {"member": "TiSi(210)", "rev-vdW-DF2": 0.46, "r²SCAN+rVV10": 0.61, "optB88-vdW": 0.45, "RPBE": 0.33}, {"member": "Ti₅Si₃(0001)", "note": "Ti(CH3)2(Cp)* has no spin in r²SCAN+rVV10, which would make the slab a stronger magnet. Its energy includes rev-vdW-DF2's change with spin less the clean slab's, of -0.02 eV. Ti(CH3)2(Cp)* had the program's warning on its electronic state: unconfirmed state. Ti(CH3)2* has no spin in r²SCAN+rVV10, which would make the slab a stronger magnet. Its energy includes rev-vdW-DF2's change with spin less the clean slab's, of -0.03 eV. Ti(CH3)2* had the program's warning on its electronic state: unconfirmed state. (Cp)* has no spin in r²SCAN+rVV10, which would make the slab a stronger magnet. Its energy includes rev-vdW-DF2's change with spin less the clean slab's, of -0.02 eV. (Cp)* had the program's warning on its electronic state: unconfirmed state.", "rev-vdW-DF2": -0.1, "r²SCAN+rVV10": 0.0, "optB88-vdW": -0.04, "RPBE": -0.2}]}, {"quantity": "the barrier, as the rise from the reactants to the highest of them, the top and the products, in eV"}]}